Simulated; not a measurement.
{"formula": "Cs5Br4F", "space_group": "I4", "property": "spin–orbit splittings at the band edges", "method": {"name": "r²SCAN with spin–orbit coupling", "program": "dft", "known_error": "In our tests on 11 semiconductors with no atom heavier than tellurium, r²SCAN's split-off energies were typically 5% under the measured ones (in Carrier and Wei, arXiv:cond-mat/0403409), while its gaps are usually too narrow, and its spin splittings have had only one test against measurement (Sakano et al., arXiv:1205.3005)."}, "notes": ["The bands, and so the gap, were made self-consistent with spin–orbit coupling, with no atom moved.", "Coordinates of k are in the reciprocal axes of the conventional cell.", "The remaining notes are on the crystal's structure and ground state.", "The gap of a halide in r²SCAN+rVV10 is typically 25 to 35% too narrow, by our tests."], "structure": {"cell": {"a": 10.933, "c": 7.131}, "sites": [["Cs", "2a", 0, 0, 0], ["Cs", "8c", 0.0901, 0.2648, 0.4429], ["Br", "8c", 0.0859, 0.3042, 0.9402], ["F", "2a", 0, 0, 0.4032]], "relaxed_in": "r²SCAN+rVV10", "starting_structure": "a calculated one from the Alexandria database"}, "values": {"r²SCAN_gap_without_the_coupling_eV": 4.93, "r²SCAN_gap_with_the_coupling_eV": 4.79, "valence_top_at": "near k = (0, 0, 0.17)", "conduction_bottom_at": "Γ", "valence_spin_splitting_meV": 0, "conduction_spin_splitting_meV": 0, "conduction_spin_splitting_coefficient_α_eV_Å": "under 0.05"}, "ground_state": {"method": "r²SCAN+rVV10", "program": "dft", "energy_above_hull_meV_per_atom": 69, "magnetic_order": "none"}, "notes_on_the_results": {"notes": ["Without the coupling, neither edge is a threefold level that lies clear of the other bands, so no split-off energy is given.", "Spins at the valence edge: the band's two branches lie within 1 meV of each other. The edge lies 0.147 Å⁻¹ from Γ, where time reversal makes them meet, and 1.5 meV higher than the band there. That is more than the splitting, so the edge has been moved by something else, and no linear coefficient describes it.", "Spins at the conduction edge: the band's two branches lie within 1 meV of each other. Near Γ they have no splitting that is linear in k, or one with a coefficient under 0.05 eV Å. The fit gives about 0.006, which is too small to be resolved here."]}, "run_times": {"this_property": ["r²SCAN single point, 2 runs (10 atoms): 16 s (32 k-points) and 28 s (96 k-points) on 4 vCPUs (Intel Xeon).", "r²SCAN single point with band energies, 3 runs (10 atoms, 32 k-points): from 25 s (bands at 15 k-points) to 36 s (bands at 37 k-points) on 4 vCPUs (Intel Xeon), summing to 90 s.", "r²SCAN+SOC single point with band energies (10 atoms, 32 k-points, with a search for the band edges over many further k-points): 43 s on 16 vCPUs (Intel Xeon).", "Together these used 20 vCPU-minutes."]}}